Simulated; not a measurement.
{"formula": "La4N2Se3", "space_group": "Pnma", "property": "relaxed structure and formation energy", "method": {"name": "r²SCAN+rVV10", "program": "dft"}, "notes": ["A learned potential took the relaxation's first steps, and DFT finished it. No distortion of lower symmetry was looked for, except any that an order of spins or orbitals brings, so the crystal may be unstable against one.", "The hull is built from a list of measured and predicted phases of these elements, in the same method. Most of those were relaxed by a learned potential and then loosely by DFT, which in a few left the potential's cell as it was.", "A label such as La1 counts that element's sites, in the structure's order.", "The formation energy is relative to double hcp La, N₂ molecules and trigonal Se.", "The gap in r²SCAN+rVV10 is typically 20 to 30% too narrow, by our tests."], "values": {"formation_energy_eV_per_atom": -2.16, "energy_above_hull_meV_per_atom": 0, "cohesive_energy_eV_per_atom": 6.01, "band_gap_eV": 1.85, "gap_is_direct": false, "least_direct_gap_eV": 1.95, "density_g_per_cm3": 6.04, "volume_Å3_per_atom": 25.06, "magnetic_order": "none", "dimensions_of_bonding": 3, "is_polar": false, "nearest_neighbours_Å": {"La–N": 2.3, "La–Se": 2.97}, "neighbours": {"La1": "2 N at 2.35 Å (78° apart), 4 Se (2 at 3.10 and 2 at 3.15 Å) and 8 La at 3.54 to 4.10 Å [LaN₂Se₄ trigonal prism]", "La2": "2 N at 2.35 Å (78° apart) and 4 Se (1 at 2.97, 1 at 3.03 and 2 at 3.32 Å) [distorted LaN₂Se₄ trigonal prism; 2 more Se at 4.11 Å]", "La3": "2 N at 2.30 and 2.40 Å (80° apart) and 5 Se at 3.21 to 3.42 Å", "N": "4 La (1 at 2.30, 2 at 2.35 and 1 at 2.40 Å)", "Se1": "6 La at 2.97 to 3.28 Å", "Se2": "6 La at 3.10 to 3.42 Å"}, "lowest_mixture_of_other_formulas": [{"formula": "La3NSe3", "space_group": "Pnma", "share_of_atoms": 0.778, "formation_energy_eV_per_atom": -2.241, "structure_is_by_analogy": true}, {"formula": "LaN", "space_group": "I4mm", "share_of_atoms": 0.222, "formation_energy_eV_per_atom": -1.593, "structure_is_from": "our own calculations"}], "energy_above_that_mixture_meV_per_atom": -64}, "structure": {"cell": {"a": 7.109, "b": 11.516, "c": 11.022}, "sites": [["La", "4c", 0.102, 0.25, 0.1664], ["La", "4c", 0.2103, 0.25, 0.5322], ["La", "8d", 0.159, 0.0521, 0.8846], ["N", "8d", 0.0555, 0.6214, 0.964], ["Se", "4c", 0.4222, 0.25, 0.7648], ["Se", "8d", 0.0627, 0.5806, 0.6356]], "relaxed_in": "r²SCAN+rVV10", "before_relaxation": {"source": "a guess, made by putting other elements into another crystal's structure, and relaxing or resizing it with learned potentials", "space_group": "Pnma", "cell": {"a": 7.122, "b": 11.574, "c": 11.078}, "sites": [["La", "4c", 0.1034, 0.25, 0.1649], ["La", "4c", 0.2084, 0.25, 0.5315], ["La", "8d", 0.1549, 0.052, 0.8844], ["N", "8d", 0.0554, 0.6217, 0.9652], ["Se", "4c", 0.4143, 0.25, 0.7674], ["Se", "8d", 0.0605, 0.5811, 0.6385]]}}, "notes_on_the_results": {"notes": ["Through their 2 N and 4 Se, La1 and La2 each share edges with 11 La, and corners with 4 La (La–Se–La 147 to 169°). Through its 2 N and 5 Se, La3 shares edges with 12 La, and corners with 7 La.", "The LaN in the mixture lies 10 meV per atom below a measured form, which is in space group Fm-3m (COD 1537959).", "Another structure of this formula, one from the Materials Project in space group C2/c, lies 2 meV per atom above the crystal, which counts as a tie, and has nearly the same volume.", "The relaxed crystal is itself among the listed phases, one built by analogy with a form of Ce₄N₂Se₃.", "No moments survive from a start with parallel spins.", "The band gap is indirect, from Γ to a point near k = (0.33, 0, 0). At their nearest, the two edges' k-points lie 0.29 Å⁻¹ apart. The least direct gap lies at Γ. Here k is in the reciprocal axes of the conventional cell."], "on_the_method": {"known_error": "On compounds with a large volume per atom in our tests, it missed measured formation enthalpies by 0.06 eV per atom and volumes by 1.7% on average. Its competing phases and elements may have used any of our builds. Put on one zero, their energies agreed within 0.13 meV per atom in nine of ten, but about one magnetic run in fifty ended in another state."}}, "run_times": {"relaxation_and_ground_state": ["The learned potential PET-MAD, first guess at the structure, which DFT may not use (36 atoms): 10 s on 4 vCPUs (AMD EPYC).", "r²SCAN+rVV10 single point, 2 runs (36 atoms): 37 s (54 k-points) and 52 s (12 k-points, spin-polarised) on 16 vCPUs (Intel Xeon).", "r²SCAN+rVV10 relaxation (36 atoms, 12 k-points, 5 steps): 30 s on 16 vCPUs (Intel Xeon).", "r²SCAN+rVV10 single point with band energies, 6 runs (36 atoms, 12 k-points): from 17 s (bands at 10 k-points) to 38 s (bands at 46 k-points) on 16 vCPUs (Intel Xeon), summing to 2.8 min.", "Together these used 77 vCPU-minutes."]}}